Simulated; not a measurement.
{"formula": "Mg2MnSbO6", "space_group": "P1", "property": "lattice thermal conductivity", "of": {"temperature_K": 300}, "method": {"name": "the phonons' Boltzmann equation with three-phonon, four-phonon and isotope scattering but none by spins, and wave-like tunnelling between branches, on forces from r²SCAN+U", "program": "The DFT code, phono3py 4.13 and FourPhonon 1.3, with our own scripts for the force constants", "known_error": "In our test of r²SCAN near 300 K on 44 crystals that are bonded in three dimensions, it lay typically 13% above single crystals' measured values and 50% above polycrystals', and one in ten was off by a factor of 2. None of those was a metal or a magnet, or held hydrogen."}, "notes": ["The conductivity is a mean over directions, for the perfect lattice as it is at 0 K, whether or not that survives to this temperature.", "The force constants were fitted to the forces in 142 randomly displaced supercells, with Born charges found by perturbation theory with PBEsol+U, on the crystal as relaxed in that, with a U of 3.9 eV on Mn.", "The forces are those of the antiferromagnetic state that was calculated, at 0 K. Heat that the spins carry is left out, and so is their scattering of phonons. That scattering would lower the lattice's part, above all where the spins are disordered. In our test at 300 K, MnF₂, MnO and MnTe, and NiO and Fe₂O₃ with a U, came out at 0.7 to 1.4 times their measured conductivities, but Cr₂O₃ at 3.4 times.", "The strongest bonds set the cubic forces' share, which says little of a loosely held atom.", "The carriers' medians are weighted by the heat that each mode carries, and that of the free path needn't be the product of the other two. These medians follow whichever modes still carry the heat, so more scattering can raise them.", "Branches are counted from the lowest at each wavevector.", "The phonons' mesh has 891 wavevectors, and a listed mode's share of the heat is that of all its equivalent wavevectors together. The modes nearest Γ also stand for the longer waves that the mesh misses, so their shares, and those of the lowest frequencies, depend on the mesh.", "Tunnelling between branches is in the conductivity, and is left out of the shares of the heat and of the medians.", "The crystal is taken as perfectly ordered, and any mixing of its elements on one kind of site, as in a solid solution, would usually lower the conductivity, and greatly if their masses differ widely.", "An element's sites are numbered in the order in which the structure lists them.", "The heat capacity and the diffusivity too are the vibrations' alone.", "Wavevectors q are in the reciprocal axes of the conventional cell.", "The values leave out spin–orbit coupling.", "The remaining notes are on the crystal's structure and ground state.", "In our tests on oxides, the gap in r²SCAN with a U missed measured ones by 0.5 eV on average, and was about as often too wide as too narrow.", "r²SCAN+U can choose the wrong magnetic order, or give one to a crystal that really has none."], "caution": "The crystal's structure or ground state is in some doubt; see the notes after the results.", "structure": {"cell": {"a": 5.055, "b": 5.168, "c": 5.387, "alpha": 62.7, "beta": 89.8, "gamma": 61.85}, "sites": [["Mg", "1a", 0, 0, 0], ["Mg", "1a", 0.489, 0.0121, 0.4915], ["Mn", "1a", 0.2791, 0.4364, 0.8679], ["Sb", "1a", 0.7853, 0.427, 0.3775], ["O", "1a", 0.0717, 0.2542, 0.1622], ["O", "1a", 0.1757, 0.2538, 0.6681], ["O", "1a", 0.4016, 0.5271, 0.1578], ["O", "1a", 0.5609, 0.5343, 0.6638], ["O", "1a", 0.6958, 0.8909, 0.1874], ["O", "1a", 0.8801, 0.9565, 0.654]], "relaxed_in": "r²SCAN+U (U = 1.7 eV on Mn)", "starting_structure": "a calculated one from the Alexandria database"}, "values": {"conductivity_W_per_m_K": 12, "conductivity_by_axis_W_per_m_K": {"a": 12, "b": 11, "c": 13}, "principal_conductivities_W_per_m_K": [9.3, 12, 13], "isotopically_pure_conductivity_W_per_m_K": 12, "conductivity_in_100_nm_grains_W_per_m_K": 6.8, "conductivity_by_axis_within_one_100_nm_grain_W_per_m_K": {"a": 7.2, "b": 6.8, "c": 7.4}, "frequency_below_which_heat_is_carried_in_100_nm_grains_cm-1": {"50%": 110, "90%": 288}, "percent_of_heat_by_the_lowest_three_branches_in_100_nm_grains": 80, "lattice_thermal_diffusivity_mm2_per_s": 4.0, "isochoric_heat_capacity_MJ_per_m3_K": 2.88, "heat_carriers": {"median_free_path_nm": 57, "median_speed_km_per_s": 4.1, "median_lifetime_ps": 12, "percent_of_heat_capacity_that_carries_half_the_heat": 0.71}, "frequency_below_which_heat_is_carried_cm-1": {"50%": 83, "90%": 200}, "percent_of_heat_by_frequency_cm-1": {"0 to 50": 18, "50 to 100": 43, "100 to 150": 25, "150 to 200": 4, "200 to 250": 2, "250 to 300": 2, "300 to 350": 2, "over 350": 3}, "percent_of_heat_by_branch": {"1": 26, "2": 34, "3": 29, "4": 1, "5": 1, "6": 1, "7 to 30": 8}, "modes_that_carry_the_most_heat": [{"branch": 3, "at": "q = (0, 0, 1/9)", "equivalent_wavevectors": 2, "frequency_cm-1": 60, "speed_km_per_s": 7.4, "lifetime_ps": 52, "percent_of_heat": 4.1}, {"branch": 3, "at": "q = (1/11, 1/9, 0)", "equivalent_wavevectors": 2, "frequency_cm-1": 66, "speed_km_per_s": 7.7, "lifetime_ps": 32, "percent_of_heat": 2.8}, {"branch": 1, "at": "q = (1/11, 0, −1/9)", "equivalent_wavevectors": 2, "frequency_cm-1": 38, "speed_km_per_s": 4.2, "lifetime_ps": 100, "percent_of_heat": 2.4}, {"branch": 3, "at": "q = (1/11, 0, 0)", "equivalent_wavevectors": 2, "frequency_cm-1": 53, "speed_km_per_s": 7.3, "lifetime_ps": 34, "percent_of_heat": 2.3}, {"branch": 3, "at": "q = (0, 1/9, 1/9)", "equivalent_wavevectors": 2, "frequency_cm-1": 67, "speed_km_per_s": 7.5, "lifetime_ps": 25, "percent_of_heat": 2.1}, {"branch": 2, "at": "q = (1/11, 1/9, 1/9)", "equivalent_wavevectors": 2, "frequency_cm-1": 42, "speed_km_per_s": 4.4, "lifetime_ps": 72, "percent_of_heat": 1.9}, {"branch": 1, "at": "q = (0, 1/9, 0)", "equivalent_wavevectors": 2, "frequency_cm-1": 39, "speed_km_per_s": 4.1, "lifetime_ps": 74, "percent_of_heat": 1.6}, {"branch": 1, "at": "q = (1/11, 1/9, 1/9)", "equivalent_wavevectors": 2, "frequency_cm-1": 38, "speed_km_per_s": 4.1, "lifetime_ps": 63, "percent_of_heat": 1.4}], "heat_capacity_weighted_anharmonic_linewidth_percent_of_frequency": 1.2, "cubic_forces_at_classical_thermal_displacements_percent_of_harmonic": 14, "four_phonon_percent_of_heat_carrying_phonons_scattering": 4, "tunnelling_percent_of_conductivity": 3}, "ground_state": {"method": "r²SCAN+U", "program": "dft", "energy_above_hull_meV_per_atom": 30, "magnetic_order": "antiferromagnetic"}, "notes_on_the_results": {"notes": ["The direction of the lowest principal value lies 16° from the normal to a and c.", "The conductivity would be 4% higher without four-phonon scattering, and unchanged in the relaxation-time approximation.", "Our own correction for the longest sound waves, which phono3py's mesh samples poorly, gives 15% of the conductivity.", "The grains' walls are taken to scatter every phonon. The conductivity in grains includes 0.30 W/(m K) of tunnelling, which was calculated again with the walls' scattering added to the modes' widths. The values by axis within one grain include tunnelling.", "By the fitted force constants, the lowest optical mode at Γ is 189 cm⁻¹, with 38% of its kinetic energy on Mg (20% on Mg1 and 18% on Mg2), 25% on O (15% on O4), 23% on Mn and 14% on Sb; and the lowest mode of the waves that double the cell, at q = (0, 0, 1/2), is 120 cm⁻¹, with 57% of its kinetic energy on Sb, 27% on O and 15% on Mg (11% on Mg2). A mode can be low because its atoms are heavy, so these shares needn't show which atom is held most loosely.", "A separate calculation of its harmonic spectrum, by frozen waves, found no imaginary mode at its own wavevectors.", "The remaining notes are on the crystal's structure and ground state.", "Learned potentials relaxed some other structures of this formula and put them higher, and DFT didn't calculate them, so one may still be lower."]}, "run_times": {"this_property": ["Drawing of randomly displaced supercells: 8 s on 4 vCPUs (Intel Xeon).", "r²SCAN+U single point, 9 runs (spin-polarised): from 4 s (80 atoms, 2×2×2 k-mesh) to 6 s (100 atoms, 18 k-points) on one H100 GPU, summing to 40 s.", "r²SCAN+U single point, 70 runs (spin-polarised): from 39 s (60 atoms, 2×2×2 k-mesh) to 6.5 min (100 atoms, 8 k-points) on 4 vCPUs, summing to 2.9 h.", "r²SCAN+U single point, 67 runs (spin-polarised): from 12 s (60 atoms, 2×2×2 k-mesh) to 92 s (100 atoms, 2×2×2 k-mesh) on 16 vCPUs, summing to 44 min.", "PBEsol+U single point, 3 runs (20 atoms, spin-polarised): from 11 s (24 k-points, light settings) to 18 s (60 k-points) on 4 vCPUs, summing to 41 s.", "PBEsol+U single point, 2 runs (20 atoms, spin-polarised): 14 s (60 k-points) and 25 s (196 k-points) on 16 vCPUs.", "PBEsol+U search for the lowest filling of the orbitals, 2 runs (20 atoms, 18 k-points, spin-polarised, light settings): 9 to 19 s each on 4 vCPUs (Intel Xeon).", "PBEsol+U relaxation (20 atoms, 60 k-points, spin-polarised, 7 steps): 87 s on 4 vCPUs (AMD EPYC).", "PBEsol+U single point with band energies (20 atoms, 196 k-points, bands at 134 k-points, spin-polarised): 2.0 min on 4 vCPUs (AMD EPYC 9R45).", "PBEsol+U single point with band energies (20 atoms, 196 k-points, bands at 22 k-points, spin-polarised): 4 s on one H100 GPU.", "PBEsol+U DFPT permittivity and Born charges with their ground state (20 atoms, 108 k-points, 144-point k-mesh for the field's response in a reduced basis, spin-polarised): 2.7 min on one H100 GPU.", "phono3py and FourPhonon, phonon Boltzmann transport with three-phonon scattering and randomly sampled four-phonon processes, after a fit of force constants to given forces (10 atoms, 891 three-phonon q-points): 16 min on 16 vCPUs (Intel Xeon).", "Together these used 28 vCPU-hours and 3.4 min of an H100."]}}